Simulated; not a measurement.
{"formula": "Ce2AlVO6", "space_group": "P2_1/c", "property": "band gap", "method": {"name": "HSE06, without phonons or spin–orbit coupling", "program": "dft", "known_error": "In our tests on 44 magnetic insulators of 3d metals, HSE06 missed the measured gap, mostly an edge of absorption, by 0.7 eV on average, and was usually too wide."}, "notes": ["The least direct gap is taken within one spin.", "Excitations within a partly filled d shell can absorb light far below this gap.", "Coordinates of k are in the reciprocal axes of the conventional cell.", "The remaining notes are on the crystal's structure and ground state.", "r²SCAN+U can choose the wrong magnetic order, or give one to a crystal that really has none."], "caution": "The crystal's structure or ground state is in some doubt; see the notes after the results.", "values": {"band_gap_eV": 2.68, "gap_type": "indirect", "valence_top_at": "zone-boundary point k = (0.5, 0.5, −0.5)", "conduction_bottom_at": "zone-boundary point k = (0.5, 0, 0)", "least_direct_gap_eV": 2.79, "least_direct_gap_at": "Γ", "sizes_of_the_largest_moments_within_atomic_spheres_μB": {"V": 1.5, "Ce": 0.95}}, "structure": {"cell": {"a": 5.449, "b": 5.483, "c": 9.367, "beta": 125.27}, "sites": [["Ce", "4e", 0.2451, 0.0235, 0.7508], ["Al", "2a", 0, 0, 0], ["V", "2d", 0.5, 0, 0.5], ["O", "4e", 0.1835, 0.2249, 0.4663], ["O", "4e", 0.2301, 0.7111, 0.4628], ["O", "4e", 0.3106, 0.0089, 0.2448]], "relaxed_in": "r²SCAN+U (U = 1 eV on Ce and 1 eV on V)", "starting_structure": "a calculated one from the Alexandria database"}, "ground_state": {"method": "r²SCAN+U", "program": "dft", "energy_above_hull_meV_per_atom": 11, "band_gap_eV": 0.74, "magnetic_order": "ferromagnetic", "kind_of_order_is_decided_in_this_method": false}, "notes_on_the_results": {"notes": ["Both edges belong to the majority spin.", "The remaining notes are on the crystal's structure and ground state.", "The magnetic order is undecided, since the lowest states are too close to rank with confidence.", "The gap depends on the order: in r²SCAN+U and on the same k-points, another state, with opposed spins and no net moment, has a gap that is 0.17 eV wider."]}, "run_times": {"this_property": ["HSE06 single point with band energies (20 atoms, 36 k-points, bands at 6 k-points, spin-polarised): 15 min on 16 vCPUs (AMD EPYC 9R45)."]}}